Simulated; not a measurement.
{"formula": "Sr2Ir", "space_group": "C2/m", "property": "plasma frequency and Fermi velocity", "method": {"name": "r²SCAN", "program": "The DFT code and BoltzTraP2 26.3.1", "known_error": "In our tests on 28 metals, its plasma frequencies missed the measured ones by 13% in the median and were mostly too high, most of all in the magnets Fe and FeSn, at 1.7 and 2.6 times the measured."}, "notes": ["BoltzTraP2 interpolated the bands from 295 irreducible k-points. The sums over the Fermi surface are at 300 K, without spin–orbit coupling. The plasma frequency is Drude's, unscreened. All electrons are taken to have one mean free path λ, which isn't calculated. Correlations that make electrons heavier are left out."], "values": {"plasma_frequency_eV": 2.63, "rms_fermi_velocity_1e5_m_per_s": 4.15, "resistivity_times_mean_free_path_1e-16_ohm_m2": 30.7, "lowest_plasma_frequency_eV": 2.14, "highest_plasma_frequency_eV": 3.37, "resistivity_times_mean_free_path_along_best_axis_1e-16_ohm_m2": 18.8, "resistivity_times_mean_free_path_along_worst_axis_1e-16_ohm_m2": 46.1}, "structure": {"cell": {"a": 11.898, "b": 4.542, "c": 8.512, "beta": 123.93}, "sites": [["Sr", "4i", 0.0846, 0, 0.3741], ["Sr", "4i", 0.3071, 0, 0.9028], ["Ir", "4i", 0.3821, 0, 0.3473]], "relaxed_in": "r²SCAN", "starting_structure": "a calculated one from the Alexandria database"}, "ground_state": {"method": "r²SCAN", "program": "dft", "energy_above_hull_meV_per_atom": 106, "magnetic_order": "none"}, "notes_on_the_results": {"notes": ["The plasma frequency is 3.37 eV at 3° from the normal to the bc plane, 2.21 along b and 2.14 at 3° from c, with a root mean square of 2.63. On their own k-mesh, these sums have 0.49 states per eV and atom at the Fermi level.", "The resistivity times λ is 18.8 × 10⁻¹⁶ Ω m² at 6° from the normal to the bc plane, 43.6 along b and 46.1 at 6° from c, with a harmonic mean of 30.7."]}, "run_times": {"this_property": ["r²SCAN single point with band energies (6 atoms, 240 k-points, bands at 116 k-points): 43 s on 4 vCPUs (Intel Xeon).", "r²SCAN single point with band energies, 2 runs (6 atoms, 240 k-points): 11 s (bands at 295 k-points) and 17 s (bands at 320 k-points) on 16 vCPUs (Intel Xeon).", "BoltzTraP2, band interpolation and Boltzmann transport, 2 runs (6 atoms, 4 bands): 3 s (116 irreducible k-points) and 4 s (295 irreducible k-points) on 4 vCPUs (AMD EPYC).", "Together these used 11 vCPU-minutes."]}}